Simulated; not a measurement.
{"formula": "Sr3ScP3", "space_group": "P2_1/c", "property": "point defect", "of": {"defect": "Zr on Sc's site"}, "method": {"name": "DD-RSH-CAM supercell at one k-point, with the atoms held where r²SCAN+rVV10 left them after a search in PBEsol, and corrected for its size", "program": "VASP 6.6.1, with our DFT code for the band gap and the permittivities, and pydefect 0.10.1 for the correction", "known_error": "Seventeen donors' levels were 0.19 eV from measured ones on average, but the six deeper than 0.1 eV were 0.4 off and the worst 1.7."}, "notes": ["Charges from +1 to −1 were calculated, in a supercell of 56 atoms whose images lie 11.6 Å apart. There, at one mean-value k-point, away from Γ, VASP relaxed ten defect structures with PBEsol, and then, with r²SCAN+rVV10, the best at each charge that the defect held. A relaxation stops, often at its first step in the second functional, once it is predicted to gain under 4 meV more in the first or 8 meV in the second, and that gain is counted. One that runs out of steps may have up to 50 meV left. The size correction (after Kumagai and Oba) uses a static permittivity of 13.9 to 14.9 by axis.", "VASP then ran DD-RSH-CAM on four of the defect's structures and on the perfect cell, with the atoms held. Those are the states that were stable in r²SCAN or might become so, with any other spin that lay lowest in PBEsol but that neither of the two could hold, and the hybrid hasn't tested any other charge. The valence-band top is the perfect cell's highest level, moved by r²SCAN's step from its k-point to the true top, and the gap of 2.7 eV is DD-RSH-CAM's by our DFT code. DD-RSH-CAM's share of exact exchange falls from 100% at short range to 15% at long range, which is the inverse of the crystal's electronic permittivity, and is half way between at 0.4 Å.", "Where Zr has a partly filled d or f shell, its levels are less sure, since its structures and spins come from semilocal functionals, and a hybrid too can misplace such a shell.", "Only the nearest neighbours are listed, so longer bonds may be left out.", "The remaining notes are on the crystal's structure and ground state.", "The gap in r²SCAN+rVV10 is typically 20 to 30% too narrow, by our tests."], "caution": "Some of these results are doubtful; see the notes after them.", "structure": {"cell": {"a": 8.717, "b": 7.664, "c": 12.157, "beta": 96.72}, "sites": [["Sr", "4e", 0.0901, 0.1666, 0.1269], ["Sr", "4e", 0.3125, 0.7356, 0.79], ["Sr", "4e", 0.4008, 0.2336, 0.9201], ["Sc", "4e", 0.1716, 0.5882, 0.0486], ["P", "4e", 0.0842, 0.0584, 0.3644], ["P", "4e", 0.2584, 0.6068, 0.5131], ["P", "4e", 0.3805, 0.0766, 0.6636]], "relaxed_in": "r²SCAN+rVV10", "starting_structure": "a calculated one from the Alexandria database"}, "values": {"host_band_gap_eV": 2.68, "stable_charges": [1, 0, -1], "transition_levels": [{"charges": "+1/0", "above_valence_band_eV": 1.89, "below_conduction_band_eV": 0.79}, {"charges": "0/-1", "above_valence_band_eV": 2.64, "below_conduction_band_eV": 0.04}]}, "ground_state": {"method": "r²SCAN+rVV10", "program": "our DFT code", "energy_above_hull_meV_per_atom": 33, "magnetic_order": "none"}, "notes_on_the_results": {"notes": ["As the Fermi level rises through the gap, the defect's charge goes from +1 to 0, then −1. (+1/0) lies 1.89 eV above the valence-band top and 0.79 eV below the conduction-band bottom. (0/−1) lies 2.64 eV above the valence-band top and 0.04 eV below the conduction-band bottom.", "Counting from the valence-band top, the study from r²SCAN+rVV10's energies, in HSE06's gap of 2.3 eV, has (+1/0) at 1.65 eV; (0/−1) unsettled at 2.34 eV. That puts (+1/0) 0.70 eV below HSE06's conduction-band bottom. That study's energy at a charge of 0 isn't plain r²SCAN's, whose self-interaction tends to spread a carrier. The trapped electron's energy is taken from its orbital, as calculated in the same structure without that carrier.", "At a charge of +1, it has 4 P at 2.48 to 2.54 Å, where Sc had 4 P at 2.50 to 2.59 Å. At a charge of 0, with one unpaired electron and 77% of the atoms' spin on one Zr and one Sc, it has 4 P at 2.50 to 2.58 Å, where Sc had 4 P at 2.50 to 2.59 Å. At a charge of −1, it has 4 P at 2.50 to 2.61 Å, where Sc had 4 P at 2.50 to 2.59 Å.", "With self-interaction taken out, the study in r²SCAN traps an electron 0.70 eV from the conduction-band bottom, at a charge of 0. Methods can differ by half an eV or more on such a carrier, even on one structure.", "The level (0/−1) lies so near the conduction-band bottom that the charge −1 may not be stable.", "The remaining notes are on the crystal's structure and ground state.", "The crystal lies 33 meV per atom above another structure of this formula, one built by analogy with a form of Sr₃InP₃, in space group Pnma."]}, "run_times": {"this_property": ["Our DFT code, r²SCAN DFPT permittivity and Born charges with their ground state (28 atoms, 18 k-points, further k-points of its own for the field's response): 67 s on 16 vCPUs (Intel Xeon).", "Our DFT code, RPA@r²SCAN dielectric matrix at one q-point with its ground state (28 atoms, 1 k-point, 3,365 empty bands, 100 eV screening cutoff): 3.1 min on 16 vCPUs (Intel Xeon).", "Our DFT code, DD-RSH-CAM single point (28 atoms, 12 k-points): 2.4 min on 32 vCPUs (Intel Xeon).", "Our DFT code, DD-RSH-CAM's screened stand-in single point with band energies (28 atoms, 12 k-points, bands at 3 k-points): 5.0 min on 32 vCPUs (Intel Xeon).", "Our DFT code, r²SCAN single point (28 atoms, 18 k-points): 25 s on 4 vCPUs (Intel Xeon).", "Our DFT code, r²SCAN single point (28 atoms, 48 k-points): 15 s on 16 vCPUs (AMD EPYC).", "Our DFT code, r²SCAN single point with band energies, 4 runs (28 atoms): from 14 s (18 k-points, bands at 24 k-points) to 28 s (18 k-points, bands at 58 k-points) on 16 vCPUs, summing to 77 s.", "Our DFT code, HSE06 single point with band energies (28 atoms, 12 k-points, bands at 3 k-points): 4.4 min on 32 vCPUs (Intel Xeon).", "Our DFT code, r²SCAN DFPT Γ-point phonons, permittivity and Born charges with their ground state (28 atoms, 18 k-points, further k-points of its own for the field's response): 5.0 min on 16 vCPUs (Intel Xeon).", "pydefect, finite-size charge corrections, 18 runs: 2 to 4 s each on 4 vCPUs (AMD EPYC), summing to 44 s.", "Its runs, timed or not, include those on the perfect crystal, and the semilocal search for the defect's structures."]}}